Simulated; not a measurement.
{"formula": "MgGaRhO4", "space_group": "Imma", "property": "infrared spectrum", "method": {"name": "r²SCAN, from the harmonic vibrations at Γ and the Born charges", "program": "dft", "known_error": "In our tests of r²SCAN on 200 measured infrared and Raman lines of 41 crystals, half of the frequencies were within 1.6% and nine in ten within 7%, soft ones worst, but no intensity was compared with a measurement."}, "notes": ["By symmetry, the optical modes are 5Ag + 2B1g + 4B2g + 4B3g, seen in Raman spectra alone; 8B1u + 6B2u + 6B3u, seen in infrared spectra alone; and 4Au, seen in neither.", "Only a few kinds of bond are examined in naming a mode's motion, so it may also stretch others.", "The lines are at their harmonic, transverse frequencies. Stability away from Γ wasn't calculated. Intensities are areas, averaged over directions and for a mole of the formula as it's written. A relative one has the largest as 100, and is null where symmetry forbids the line. Brackets give the direction of the field that is absorbed. Only the main shares of the kinetic energy are given."], "caution": "Some of these results are doubtful; see the notes after them.", "structure": {"cell": {"a": 5.859, "b": 5.975, "c": 8.351}, "sites": [["Mg", "4c", 0.25, 0.25, 0.25], ["Ga", "4e", 0, 0.25, 0.637], ["Rh", "4a", 0, 0, 0], ["O", "8h", 0, 0.0114, 0.2457], ["O", "8i", 0.2409, 0.25, 0.0006]], "relaxed_in": "r²SCAN", "starting_structure": "a calculated one from the Alexandria database"}, "values": {"infrared_active_lines": 20, "strongest_line_cm-1": 543, "its_intensity_km_per_mol": 788, "total_intensity_km_per_mol": 4083, "highest_polar_longitudinal_frequency_cm-1": 739, "lines": [{"frequency_cm-1": 172, "symmetry": "B2u (∥ b)", "relative_intensity": 2, "raman_active": false, "kinetic_energy": "Rh 65%, O 18%, Ga 18%"}, {"frequency_cm-1": 195, "symmetry": "B3g", "relative_intensity": null, "raman_active": true, "kinetic_energy": "Ga 80%, O 20%"}, {"frequency_cm-1": 197, "symmetry": "Ag", "relative_intensity": null, "raman_active": true, "kinetic_energy": "Ga 83%, O 17%"}, {"frequency_cm-1": 204, "symmetry": "Au", "relative_intensity": null, "raman_active": false, "kinetic_energy": "Rh 70%, O 16%"}, {"frequency_cm-1": 204, "symmetry": "B2u (∥ b)", "relative_intensity": 3, "raman_active": false, "kinetic_energy": "Rh 48%, Ga 22%, Mg 15%"}, {"frequency_cm-1": 206, "symmetry": "B3u (∥ a)", "relative_intensity": 2, "raman_active": false, "kinetic_energy": "Mg 48%, Rh 26%, O 16%"}, {"frequency_cm-1": 207, "symmetry": "B2g", "relative_intensity": null, "raman_active": true, "kinetic_energy": "Ga 90%"}, {"frequency_cm-1": 214, "symmetry": "B3u (∥ a)", "relative_intensity": 8, "raman_active": false, "kinetic_energy": "Ga 44%, Mg 31%, O 26%"}, {"frequency_cm-1": 216, "symmetry": "B1u (∥ c)", "relative_intensity": 7, "raman_active": false, "kinetic_energy": "Ga 48%, Rh 33%"}, {"frequency_cm-1": 303, "symmetry": "B1u (∥ c)", "relative_intensity": 6, "raman_active": false, "kinetic_energy": "Rh 53%, Mg 40%"}, {"frequency_cm-1": 306, "symmetry": "Au", "relative_intensity": null, "raman_active": false, "kinetic_energy": "Mg 71%, Rh 20%"}, {"frequency_cm-1": 317, "symmetry": "B1g", "relative_intensity": null, "raman_active": true, "kinetic_energy": "O 100%"}, {"frequency_cm-1": 342, "symmetry": "B3u (∥ a)", "relative_intensity": 11, "raman_active": false, "kinetic_energy": "Mg 57%, Ga 17%, Rh 17%"}, {"frequency_cm-1": 355, "symmetry": "B2g", "relative_intensity": null, "raman_active": true, "kinetic_energy": "O 97%"}, {"frequency_cm-1": 369, "symmetry": "B1u (∥ c)", "relative_intensity": 0, "raman_active": false, "kinetic_energy": "Mg 44%, Rh 36%"}, {"frequency_cm-1": 390, "symmetry": "Ag", "relative_intensity": null, "raman_active": true, "kinetic_energy": "O 91%"}, {"frequency_cm-1": 392, "symmetry": "B2u (∥ b)", "relative_intensity": 8, "raman_active": false, "kinetic_energy": "Mg 70%, Ga 21%"}, {"frequency_cm-1": 442, "symmetry": "B3u (∥ a)", "relative_intensity": 0, "raman_active": false, "kinetic_energy": "O 81%"}, {"frequency_cm-1": 447, "symmetry": "B3g", "relative_intensity": null, "raman_active": true, "kinetic_energy": "O 94%"}, {"frequency_cm-1": 451, "symmetry": "B1u (∥ c)", "relative_intensity": 16, "raman_active": false, "kinetic_energy": "Mg 79%"}, {"frequency_cm-1": 455, "symmetry": "B3u (∥ a)", "relative_intensity": 99, "raman_active": false, "kinetic_energy": "O 57%, Mg 36%"}, {"frequency_cm-1": 473, "symmetry": "Au", "relative_intensity": null, "raman_active": false, "kinetic_energy": "O 87%"}, {"frequency_cm-1": 483, "symmetry": "B2u (∥ b)", "relative_intensity": 0, "raman_active": false, "kinetic_energy": "O 77%, Rh 19%"}, {"frequency_cm-1": 483, "symmetry": "B1u (∥ c)", "relative_intensity": 16, "raman_active": false, "kinetic_energy": "O 80%"}, {"frequency_cm-1": 489, "symmetry": "B2g", "relative_intensity": null, "raman_active": true, "kinetic_energy": "O 98%"}, {"frequency_cm-1": 500, "symmetry": "B1g", "relative_intensity": null, "raman_active": true, "kinetic_energy": "O 100%"}, {"frequency_cm-1": 500, "symmetry": "Au", "relative_intensity": null, "raman_active": false, "kinetic_energy": "O 88%"}, {"frequency_cm-1": 513, "symmetry": "B1u (∥ c)", "relative_intensity": 72, "raman_active": false, "kinetic_energy": "O 78%, Rh 21%"}, {"frequency_cm-1": 526, "symmetry": "Ag", "relative_intensity": null, "raman_active": true, "kinetic_energy": "O 98%"}, {"frequency_cm-1": 543, "symmetry": "B2u (∥ b)", "relative_intensity": 100, "raman_active": false, "kinetic_energy": "O 76%, Rh 22%"}, {"frequency_cm-1": 545, "symmetry": "B3g", "relative_intensity": null, "raman_active": true, "kinetic_energy": "O 94%"}, {"frequency_cm-1": 580, "symmetry": "B3u (∥ a)", "relative_intensity": 63, "raman_active": false, "kinetic_energy": "O 87%", "motion": "stretches Ga–O"}, {"frequency_cm-1": 592, "symmetry": "B2g", "relative_intensity": null, "raman_active": true, "kinetic_energy": "O 95%", "motion": "stretches Ga–O"}, {"frequency_cm-1": 611, "symmetry": "B1u (∥ c)", "relative_intensity": 34, "raman_active": false, "kinetic_energy": "O 89%", "motion": "stretches Ga–O"}, {"frequency_cm-1": 627, "symmetry": "Ag", "relative_intensity": null, "raman_active": true, "kinetic_energy": "O 95%", "motion": "stretches Ga–O"}, {"frequency_cm-1": 641, "symmetry": "B2u (∥ b)", "relative_intensity": 46, "raman_active": false, "kinetic_energy": "O 85%", "motion": "stretches Ga–O"}, {"frequency_cm-1": 657, "symmetry": "B3g", "relative_intensity": null, "raman_active": true, "kinetic_energy": "O 91%", "motion": "stretches Ga–O"}, {"frequency_cm-1": 691, "symmetry": "B1u (∥ c)", "relative_intensity": 20, "raman_active": false, "kinetic_energy": "O 93%", "motion": "stretches Ga–O"}, {"frequency_cm-1": 703, "symmetry": "Ag", "relative_intensity": null, "raman_active": true, "kinetic_energy": "O 99%", "motion": "stretches Ga–O"}]}, "ground_state": {"method": "r²SCAN", "program": "dft", "energy_above_hull_meV_per_atom": 0, "magnetic_order": "none"}, "notes_on_the_results": {"notes": ["The second strongest line, at 455 cm⁻¹, is 99% as strong as the strongest, so a small error could make them change places.", "The Born charges, as means over directions and each element's atoms, are 2.09 for Mg, 3.19 for Ga, 2.36 for Rh and −1.91 for O. A line's dipole needn't follow from the mean Born charges, since their principal values run from 1.39 to 2.67 for Mg, from 2.51 to 3.76 for Ga, from 1.99 to 3.00 for Rh and from −2.67 to −1.15 for O.", "The remaining notes are on the crystal's structure and ground state.", "In our tests on compounds of Rh, Ir, Pd, Pt or Au with oxygen or a halogen, so narrow a gap in r²SCAN was typically 45 to 65% narrower than HSE06's, which may itself be too wide."]}, "run_times": {"this_property": ["r²SCAN DFPT Γ-point phonons, permittivity and Born charges with their ground state (14 atoms, 144 k-points, further k-points of its own for the field's response): 63 s on 16 vCPUs (AMD EPYC)."]}}